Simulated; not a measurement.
{"formula": "TiNb2O7", "space_group": "Cm", "property": "band gap under pressure", "method": {"name": "r²SCAN, from cells of slightly less and more volume with the shape and atoms relaxed, at 0 K", "program": "dft", "known_error": "In our tests of r²SCAN on nine mostly stiff crystals without moments, the gap's dE/d ln V was on average 1.0 eV from the measured one and its dE/dP 7 meV per GPa, though a soft crystal's error per GPa can be many times that."}, "notes": ["The remaining notes are on the crystal's structure and ground state.", "The gap in r²SCAN is typically 20 to 30% too narrow, by our tests."], "caution": "Some of these results are doubtful; see the notes after them.", "structure": {"cell": {"a": 20.539, "b": 3.77, "c": 12.015, "beta": 120.13}, "sites": [["Ti", "2a", 0, 0, 0], ["Ti", "2a", 0.0789, 0, 0.6451], ["Ti", "2a", 0.2908, 0, 0.3643], ["Nb", "2a", 0.11, 0, 0.3649], ["Nb", "2a", 0.1818, 0, 0.0055], ["Nb", "2a", 0.7069, 0, 0.6413], ["Nb", "2a", 0.8213, 0, 0.0083], ["Nb", "2a", 0.892, 0, 0.6343], ["Nb", "2a", 0.9248, 0, 0.3746], ["O", "2a", 0.0259, 0, 0.4222], ["O", "2a", 0.048, 0, 0.1972], ["O", "2a", 0.0995, 0, 0.0188], ["O", "2a", 0.1261, 0, 0.815], ["O", "2a", 0.1736, 0, 0.6023], ["O", "2a", 0.2067, 0, 0.3805], ["O", "2a", 0.2504, 0, 0.1974], ["O", "2a", 0.2936, 0, 1.003], ["O", "2a", 0.3708, 0, 0.5817], ["O", "2a", 0.4037, 0, 0.3845], ["O", "2a", 0.4991, 0, -0.0004], ["O", "2a", 0.598, 0, 0.6291], ["O", "2a", 0.6261, 0, 0.4234], ["O", "2a", 0.7103, 0, 0.0074], ["O", "2a", 0.7526, 0, 0.8136], ["O", "2a", 0.7898, 0, 0.6196], ["O", "2a", 0.8264, 0, 0.4044], ["O", "2a", 0.8776, 0, 0.1976], ["O", "2a", 0.9014, 0, 0.9899], ["O", "2a", 0.9494, 0, 0.8037], ["O", "2a", 0.9754, 0, 0.5872]], "relaxed_in": "r²SCAN", "starting_structure": "a calculated one from the Materials Project"}, "values": {"gap_slope_with_pressure_meV_per_GPa": null, "gap_slope_with_log_volume_eV": null, "least_direct_gap_slope_with_log_volume_eV": null, "hydrostatic_bulk_modulus_GPa": 168}, "ground_state": {"method": "r²SCAN", "program": "dft", "energy_above_hull_meV_per_atom": 24, "band_gap_eV": 1.9, "magnetic_order": "none"}, "notes_on_the_results": {"notes": ["With 2% less and more volume (steps of 0.02 in ln V), and the shape and atoms relaxed, the pressure changes by +3.43 and −3.31 GPa, which is a bulk modulus of 168 GPa. Each 1% of volume changes a by 0.36%, b by 0.25% and c by 0.44%, and the angles too.", "The r²SCAN gap changes by −39 meV when squeezed and by +58 meV when stretched. Those make no single slope. The squeezed side alone gives a dE/d ln V of 1.93 eV and the stretched side 2.89, and neither counts as a result.", "The least direct gap changes by −39 meV when squeezed and by +58 meV when stretched. Those make no single slope. The squeezed side alone gives a dE/d ln V of 1.93 eV and the stretched side 2.89, and neither counts as a result.", "A small strain leads to a lower energy, so the structure may be unstable, and these results are for it with its symmetry kept.", "The remaining notes are on the crystal's structure and ground state.", "Another structure of this formula, one from the Materials Project in space group P1, lies 19 meV per atom below the crystal."]}, "run_times": {"this_property": ["r²SCAN relaxation in a fixed cell, 7 runs (30 atoms, 120 k-points): from 52 s (3 steps) to 1.7 min (8 steps) on 16 vCPUs (AMD EPYC), summing to 9.1 min.", "r²SCAN single point with band energies, 3 runs (30 atoms, 24 k-points, bands at 29 k-points): 15 to 17 s each on 16 vCPUs (AMD EPYC), summing to 48 s.", "Together these used 2.6 vCPU-hours."]}}